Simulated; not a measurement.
{"formula": "NiCu", "space_group": "P4/mmm", "property": "plasma frequency and Fermi velocity", "method": {"name": "r²SCAN", "program": "The DFT code and BoltzTraP2 26.3.1", "known_error": "In our tests on 28 metals, its plasma frequencies missed the measured ones by 13% in the median and were mostly too high, most of all in the magnets Fe and FeSn, at 1.7 and 2.6 times the measured."}, "notes": ["BoltzTraP2 interpolated the bands from 735 irreducible k-points. The sums over the Fermi surface are at 300 K, without spin–orbit coupling. The plasma frequency is Drude's, unscreened. All electrons are taken to have one mean free path λ, which isn't calculated. Correlations that make electrons heavier are left out.", "These are the figures of the magnetic order that is given, and can change much with that order."], "caution": "The crystal's structure or ground state is in some doubt; see the notes after the results.", "structure": {"cell": {"a": 2.484, "c": 3.531}, "sites": [["Ni", "1a", 0, 0, 0], ["Cu", "1d", 0.5, 0.5, 0.5]], "relaxed_in": "r²SCAN", "starting_structure": "an ordered model of a disordered alloy, made by putting other elements into a structure from the Materials Project or the Crystallography Open Database and relaxing it with the learned potential PET-OMat"}, "values": {"plasma_frequency_eV": 6.41, "rms_fermi_velocity_1e5_m_per_s": 4.44, "resistivity_times_mean_free_path_1e-16_ohm_m2": 6.21, "lowest_plasma_frequency_eV": 6.17, "highest_plasma_frequency_eV": 6.53, "resistivity_times_mean_free_path_along_best_axis_1e-16_ohm_m2": 5.81, "resistivity_times_mean_free_path_along_worst_axis_1e-16_ohm_m2": 7.19, "spin_polarisation_of_current_percent": 15}, "ground_state": {"method": "r²SCAN", "program": "dft", "energy_above_hull_meV_per_atom": 80, "magnetic_order": "ferromagnetic"}, "notes_on_the_results": {"notes": ["The plasma frequency is 6.53 eV in the ab plane and 6.17 along c, with a root mean square of 6.41.", "The resistivity times λ is 5.81 × 10⁻¹⁶ Ω m² in the ab plane and 7.19 along c, with a harmonic mean of 6.21.", "The mean plasma frequency is 4.87 eV for the majority spin and 4.17 eV for the minority spin, which add in squares. In these sums the two spins have 0.19 and 0.68 states per eV and atom, with root-mean-square velocities of 7.14 and 3.28 × 10⁵ m/s. With one relaxation time, the current's spin polarisation is 15%, in favour of the majority spin.", "The remaining notes are on the crystal's structure and ground state.", "Another structure of this formula, one from the Materials Project in space group R-3m, lies 41 meV per atom below the crystal.", "DFT often gives a metal weak moments that the real one lacks, so this one's may not be real."]}, "run_times": {"this_property": ["r²SCAN single point with band energies, 3 runs (2 atoms, 9,408 k-points, spin-polarised): from 14 s (bands at 320 k-points) to 26 s (bands at 735 k-points) on 4 vCPUs (AMD EPYC), summing to 64 s.", "BoltzTraP2, band interpolation and Boltzmann transport, 2 runs (2 atoms, 10 bands): 30 s (280 irreducible k-points) and 36 s (735 irreducible k-points) on 4 vCPUs (AMD EPYC).", "Together these used 8.7 vCPU-minutes."]}}